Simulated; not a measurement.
{"formula": "FePd", "space_group": "Pmma", "property": "magnetic moments under pressure", "method": {"name": "r²SCAN, from cells of slightly less and more volume with the shape and atoms relaxed, at 0 K", "program": "dft", "known_error": "In our tests of r²SCAN on three strongly magnetic metals, the net moment's fall with pressure was within 12% of the measured one in two of them, but three times too small in YFe₂, and in 29 crystals whose d ln m/d ln V was 1 or more, another meta-GGA found no magnetic order in half, and typically differed by a factor of two in the rest."}, "notes": ["The remaining notes are on the crystal's structure and ground state.", "r²SCAN puts the magnetic metals Cr, Fe and Co too low in energy beside many of their compounds, so one that has been made can seem unstable, most of all where that element is among its competing phases.", "r²SCAN can give a metal moments that are too large, or that the real one lacks, and can choose the wrong order."], "caution": "The crystal's structure or ground state is in some doubt; see the notes after the results.", "structure": {"cell": {"a": 4.454, "b": 2.684, "c": 4.614}, "sites": [["Fe", "2e", 0.25, 0, 0.1856], ["Pd", "2f", 0.25, 0.5, 0.6884]], "relaxed_in": "r²SCAN", "starting_structure": "a calculated one from the Alexandria database"}, "values": {"log_moment_slope_with_log_volume": 0.31, "hydrostatic_bulk_modulus_GPa": 174}, "ground_state": {"method": "r²SCAN", "program": "dft", "energy_above_hull_meV_per_atom": 44, "magnetic_order": "ferromagnetic"}, "notes_on_the_results": {"notes": ["With 2% less and more volume (steps of 0.02 in ln V), and the shape and atoms relaxed, in the same magnetic order, the pressure changes by +3.64 and −3.30 GPa, which is a bulk modulus of 174 GPa. Each 1% of volume changes a by 0.37%, b by 0.31% and c by 0.31%.", "The integral of the spin density's size, which is 1.96 μB per atom, changes by −0.65% when squeezed and by +0.61% when stretched, so d ln m/d ln V is 0.31. The net moment changes by −0.023 and +0.022 μB per formula unit.", "The remaining notes are on the crystal's structure and ground state.", "Another structure of this formula, one from the Materials Project in space group P4/mmm, lies 37 meV per atom below the crystal."]}, "run_times": {"this_property": ["r²SCAN relaxation in a fixed cell, 8 runs (4 atoms, 3,740 k-points, spin-polarised): from 16 s (1 step) to 29 s (3 steps) on 16 vCPUs (AMD EPYC), summing to 3.1 min."]}}